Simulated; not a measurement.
{"formula": "Cu6As4S9", "space_group": "P1", "property": "point defect", "of": {"defect": "As on Cu's site", "site": ["Cu", "1a", 0.1327, 0.0503, 0.3971]}, "method": {"name": "HSE06 supercell at one k-point, with the atoms held where r²SCAN left them after a search in PBEsol, and corrected for its size", "program": "VASP 6.6.1, with our DFT code for the band gap and the permittivities, and pydefect 0.10.1 for the correction"}, "notes": ["VASP then ran HSE06 on one of the defect's structures and on the perfect cell, with the atoms held. Those are the states that were stable in r²SCAN or might become so, and the hybrid hasn't tested any other charge. The valence-band top is the perfect cell's highest level, moved by r²SCAN's step from its k-point to the true top, and the gap of 1.1 eV is HSE06's by our DFT code.", "Only the nearest neighbours are listed, so longer bonds may be left out.", "The remaining notes are on the crystal's structure and ground state.", "r²SCAN puts Cu's and Ag's filled d levels too high, so such a compound's gap is typically 0.6 to 1.1 eV too narrow, and can close."], "caution": "Some of these results are doubtful; see the notes after them.", "values": {"host_band_gap_eV": 1.11, "stable_charges": null, "transition_levels": [{"charges": "+2/+1", "above_valence_band_eV": null, "below_conduction_band_eV": null}, {"charges": "+1/0", "above_valence_band_eV": null, "below_conduction_band_eV": null}]}, "structure": {"cell": {"a": 9.078, "b": 9.07, "c": 9.829, "alpha": 90.11, "beta": 107.75, "gamma": 109.44}, "sites": [["Cu", "1a", 0, 0, 0], ["Cu", "1a", 0.0441, 0.3502, 0.8063], ["Cu", "1a", 0.1327, 0.0503, 0.3971], ["Cu", "1a", 0.3369, 0.4508, 0.5994], ["Cu", "1a", 0.378, 0.7764, 0.4043], ["Cu", "1a", 0.4468, 0.143, 0.1904], ["Cu", "1a", 0.4979, 0.4978, 0.9969], ["Cu", "1a", 0.5759, 0.1692, 0.6014], ["Cu", "1a", 0.647, 0.5259, 0.3848], ["Cu", "1a", 0.6911, 0.9051, 0.1918], ["Cu", "1a", 0.8043, 0.5962, 0.8066], ["Cu", "1a", 0.8518, 0.9369, 0.6099], ["As", "1a", 0.091, 0.6983, 0.6134], ["As", "1a", 0.1764, 0.3894, 0.2177], ["As", "1a", 0.2558, 0.7536, 0.999], ["As", "1a", 0.2811, 0.0657, 0.7817], ["As", "1a", 0.5095, 0.8319, 0.7843], ["As", "1a", 0.756, 0.2549, 1.0007], ["As", "1a", 0.8713, 0.2854, 0.3738], ["As", "1a", 0.9286, 0.6106, 0.2052], ["S", "1a", 0.054, 0.1022, 0.8004], ["S", "1a", 0.0816, 0.4387, 0.5982], ["S", "1a", 0.1313, 0.7963, 0.3941], ["S", "1a", 0.2015, 0.1509, 0.2019], ["S", "1a", 0.2493, 0.4914, 1.0094], ["S", "1a", 0.3359, 0.1976, 0.6002], ["S", "1a", 0.4014, 0.5328, 0.3963], ["S", "1a", 0.4363, 0.8856, 0.2058], ["S", "1a", 0.4889, 0.2433, 0.9887], ["S", "1a", 0.549, 0.5988, 0.7955], ["S", "1a", 0.5932, 0.9258, 0.5995], ["S", "1a", 0.6343, 0.2735, 0.4048], ["S", "1a", 0.6999, 0.6543, 0.1972], ["S", "1a", 0.7409, 0.9893, 0.9866], ["S", "1a", 0.7831, 0.3352, 0.7942], ["S", "1a", 0.8367, 0.6815, 0.5946], ["S", "1a", 0.8799, 0.0429, 0.4027], ["S", "1a", 0.9964, 0.7473, 0.0107]], "relaxed_in": "r²SCAN", "starting_structure": "a measured one from the Crystallography Open Database"}, "ground_state": {"method": "r²SCAN", "program": "our DFT code", "energy_above_hull_meV_per_atom": 32, "magnetic_order": "none"}, "notes_on_the_results": {"notes": ["Charges from +4 to +2 were calculated, in a supercell of 76 atoms whose images lie 10.5 Å apart. There, at one mean-value k-point, away from Γ, VASP relaxed twelve defect structures with PBEsol, and then, with r²SCAN, the best at each charge that the defect held. A relaxation stops, often at its first step in the second functional, once it is predicted to gain under 4 meV more in the first or 8 meV in the second, and that gain is counted. One that runs out of steps may have up to 50 meV left. The size correction (after Kumagai and Oba) uses a static permittivity of 13.0 to 15.3 by axis, from our DFT code's perturbation theory with r²SCAN. That functional gives this crystal a direct gap of only 0.52 eV, so the permittivity is a rough one, from a coarse k-mesh that avoids the points of high symmetry. Of three sites it is on the one that is lowest at a charge of +4, by 0.19 and 0.33 eV in PBEsol. Its other charges were started only there, and on another site its levels may differ. Of the twelve sites that Cu has, only three were calculated.", "As the Fermi level rises through the gap, the defect's charge seems to go from +2 to +1, then 0. (+2/+1) isn't settled: at a charge of +1, not every starting structure settled in the search for a distortion that traps its electron. (+1/0) isn't settled: at a charge of +1, not every starting structure settled in the search for a distortion that traps its electron. It isn't known whether the defect can turn negative.", "Counting from the valence-band top, the study from r²SCAN's energies, in the same gap, has (+2/+1) not settled; (+1/0) not settled. Not all of that study's levels are settled.", "At a charge of +2, it has 3 S at 2.31 to 2.39 Å, where Cu had 4 S at 2.30 Å (of which 1 S is now 2.84 Å away)."], "on_the_method": {"known_error": "This sort of defect wasn't checked systematically, but donors' levels deeper than 0.1 eV were 0.3 eV from measured ones on average, and anion vacancies' 0.5 eV."}}, "run_times": {"this_property": ["Our DFT code, r²SCAN single point (38 atoms, 18 k-points): 11 s on 16 vCPUs (AMD EPYC).", "Our DFT code, HSE06 single point with band energies (38 atoms, 12 k-points, bands at 3 k-points): 6.2 min on 32 vCPUs (AMD EPYC).", "Our DFT code, r²SCAN single point with band energies (38 atoms, 36 k-points, bands at 4 k-points): 49 s on 16 vCPUs (AMD EPYC).", "Our DFT code, r²SCAN DFPT permittivity and Born charges with their ground state (38 atoms, 12 k-points): 25 min on 16 vCPUs (AMD EPYC).", "Our DFT code, r²SCAN DFPT Γ-point phonons with their ground state (38 atoms, 12 k-points): 8.3 min on 16 vCPUs (AMD EPYC).", "pydefect, finite-size charge corrections, 14 runs: 2 to 3 s each on 4 vCPUs, summing to 30 s.", "Its runs, timed or not, include those on the perfect crystal, and the semilocal search for the defect's structures."]}}